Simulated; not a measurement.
{"formula": "RhCu2", "space_group": "Cm", "property": "orbital make-up of the electronic states", "method": {"name": "r²SCAN, with Löwdin's projections of the states", "program": "our DFT code", "known_error": "In our tests on 61 crystals, our DFT code and VASP agreed within 0.05 eV on a centre and 1 point on a share nine times in ten, but another choice of orbitals often changes a share by 10 to 60% of itself, and typically moves a centre by 0.1 eV, or by 0.3 for an early metal's d and 0.7 for a metal's p."}, "notes": ["Our DFT code projects the states on free atoms' orbitals, made orthogonal by Löwdin's method, and our own script averages over energy, so counts and shares are approximate.", "A shell's centre is the mean energy of the middle 80% of its filled states, over all its element's atoms, and its marks are the means around their 10% and 90% points. Its count includes its share of the bonds, so a formally empty shell has one too.", "Energies are from the Fermi level, and states are counted down to −12 eV. A shell may have gaps between its marks, so its centre is a mean and needn't be a level. Weight in a distant band can pull a mark far out, and the centre too.", "Densities of states are of both spins, and are converged to about 5%, except beside narrow peaks and in dips. Those at the Fermi level are averaged over about 0.1 eV, so beside a steep edge they take in its tail.", "The rest of the states lies in shells that aren't named, such as most elements' outer s, or in no orbital, as between the atoms. Most metals' empty p shells aren't projected on, so their neighbours' counts and shares take in part of that weight."], "caution": "The crystal's structure or ground state is in some doubt; see the notes after the results.", "values": {"filled_shells": {"Rh 4d": {"electrons_per_atom": 8.4, "centre_eV": -2.63, "lower_mark_eV": -5.1, "upper_mark_eV": -0.4}, "Cu 3d": {"electrons_per_atom": 9.8, "centre_eV": -2.62, "lower_mark_eV": -4.2, "upper_mark_eV": -1.2}}, "states_at_the_fermi_level_per_eV_per_atom": 0.53, "mean_states_per_eV_per_atom_in_ranges_from_the_fermi_level": {"−1.5 to 0 eV": 1.39, "−0.3 to 0 eV": 0.81, "0 to 0.3 eV": 0.58, "0 to 1.5 eV": 0.42}, "shares_at_the_fermi_level_percent": {"Rh 4d": 62, "Cu 3d": 21, "the rest": 17}, "states_at_the_fermi_level_per_eV_per_atom_of_its_element": {"Rh 4d": 0.98, "Cu 3d": 0.17}}, "structure": {"cell": {"a": 9.587, "b": 2.62, "c": 6.172, "beta": 105.83}, "sites": [["Rh", "2a", 0, 0, 0], ["Rh", "2a", 0.3366, 0, 0.6617], ["Cu", "2a", 0.0583, 0, 0.5959], ["Cu", "2a", 0.3858, 0, 0.272], ["Cu", "2a", 0.6682, 0, 0.3288], ["Cu", "2a", 0.7181, 0, 0.9371]], "relaxed_in": "r²SCAN", "starting_structure": "a calculated one from the Alexandria database"}, "ground_state": {"method": "r²SCAN", "program": "our DFT code", "energy_above_hull_meV_per_atom": 46, "magnetic_order": "antiferromagnetic"}, "notes_on_the_results": {"notes": ["Within 1.5 eV of the Fermi level the density of states, per eV and atom and averaged over about 0.1 eV, is highest (2.34) at the lower end of that range. Within 1.5 eV of the Fermi level it is lowest (0.31) at the upper end of that range.", "The remaining notes are on the crystal's structure and ground state.", "Another structure of this formula, one from Alexandria in space group P-3m1, lies 11 meV per atom below the crystal.", "DFT often gives a metal weak moments that the real one lacks, so this one's may not be real."]}, "run_times": {"this_property": ["Our DFT code, r²SCAN single point with density of states (12 atoms, 14×14×14 k-mesh, 26×26×26 k-mesh for the density of states, spin-polarised): 16 min on 16 vCPUs (AMD EPYC)."]}}